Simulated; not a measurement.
{"formula": "MnPd6Pt2", "space_group": "C2/m", "property": "plasma frequency and Fermi velocity", "method": {"name": "r²SCAN", "program": "The DFT code and BoltzTraP2 26.3.1", "known_error": "In our tests on 28 metals, its plasma frequencies missed the measured ones by 13% in the median and were mostly too high, most of all in the magnets Fe and FeSn, at 1.7 and 2.6 times the measured."}, "notes": ["These are the figures of the magnetic order that is given, and can change much with that order.", "The remaining notes are on the crystal's structure and ground state.", "r²SCAN can give a metal moments that are too large, or that the real one lacks, and can choose the wrong order."], "caution": "Some of these results are doubtful; see the notes after them.", "structure": {"cell": {"a": 8.73, "b": 3.924, "c": 8.251, "beta": 72.06}, "sites": [["Mn", "2a", 0, 0, 0], ["Pd", "4i", -0.002, 0, 0.6712], ["Pd", "4i", 0.3334, 0, 0.5553], ["Pd", "4i", 0.3317, 0, 0.8897], ["Pt", "4i", 0.3374, 0, 0.2191]], "relaxed_in": "r²SCAN", "starting_structure": "a calculated one from the Alexandria database"}, "values": {"plasma_frequency_eV": null, "rms_fermi_velocity_1e5_m_per_s": null, "resistivity_times_mean_free_path_1e-16_ohm_m2": null}, "ground_state": {"method": "r²SCAN", "program": "dft", "energy_above_hull_meV_per_atom": 25, "magnetic_order": "antiferromagnetic", "kind_of_order_is_decided_in_this_method": false}, "notes_on_the_results": {"notes": ["The sums over the Fermi surface are at 300 K, without spin–orbit coupling. The plasma frequency is Drude's, unscreened. All electrons are taken to have one mean free path λ, which isn't calculated. Correlations that make electrons heavier are left out. The figures below failed a check, so they are only a guide, and aren't given as values.", "The plasma frequency is 4.16 eV at 4° from c, 3.56 along b and 3.34 at 4° from the normal to the bc plane, with a root mean square of 3.71. The root-mean-square velocity is 2.40 × 10⁵ m/s. On their own k-mesh, these sums have 1.36 states per eV and atom at the Fermi level.", "The resistivity times λ is 8.34 × 10⁻¹⁶ Ω m² at 3° from c, 11.3 along b and 12.5 at 3° from the normal to the bc plane, with a harmonic mean of 10.4.", "These figures aren't quite converged: between the two densest k-meshes that were used, the lowest, the middle and the highest plasma frequency differ by 0.17, 0.16 and 0.10 eV, and their root mean square by 4%.", "These figures fail our check of the slopes at some points, where the interpolated ones are about 9% too shallow.", "The remaining notes are on the crystal's structure and ground state.", "The crystal's relaxation moved far from the starting structure.", "The magnetic order is undecided, since the lowest states are too close to rank with confidence."]}, "run_times": {"this_property": ["r²SCAN single point with band energies, 58 runs (18 atoms, 360 k-points, spin-polarised): from 86 s (bands at 264 k-points) to 5.8 min (bands at 265 k-points) on 16 vCPUs (Intel Xeon), summing to 2.6 h.", "BoltzTraP2, band interpolation and Boltzmann transport, 4 runs (18 atoms, 32 bands): from 6 s (148 irreducible k-points) to 60 s (2,965 irreducible k-points) on 4 vCPUs (AMD EPYC), summing to 92 s.", "BoltzTraP2, band interpolation and Boltzmann transport (18 atoms, 32 bands, 8,210 irreducible k-points): 2.4 min on 32 vCPUs (AMD EPYC).", "Together these used 42 vCPU-hours."]}}